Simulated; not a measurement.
{"formula": "Sr2Co(BO3)2", "space_group": "C2/m", "property": "infrared spectrum", "method": {"name": "PBEsol+U (U = 3.32 eV on Co), from the harmonic vibrations at Γ and the Born charges", "program": "dft", "known_error": "In our tests of r²SCAN on 200 measured infrared and Raman lines of 41 crystals, half of the frequencies were within 1.6% and nine in ten within 7%, soft ones worst, but no intensity was compared with a measurement; none of those tests was in PBEsol+U."}, "notes": ["By symmetry, the optical modes are 15Ag, seen in Raman spectra alone; and 15Au, seen in infrared spectra alone.", "The lines are at their harmonic, transverse frequencies. Stability away from Γ wasn't calculated. Only some are described one by one, mostly the strongest. Intensities are areas, averaged over directions and for a mole of the formula as it's written. A relative one has the largest as 100, and is null where symmetry forbids the line. Only the main shares of the kinetic energy are given. A line with no motion named may still stretch bonds.", "The remaining notes are on the crystal's structure and ground state.", "In our tests on oxides, the gap in r²SCAN with a U missed measured ones by 0.5 eV on average, and was about as often too wide as too narrow.", "r²SCAN+U can choose the wrong magnetic order, or give one to a crystal that really has none."], "caution": "Some of these results are doubtful; see the notes after them.", "values": {"infrared_active_lines": 15, "strongest_line_cm-1": 1240, "its_intensity_km_per_mol": 2765, "total_intensity_km_per_mol": 8133, "highest_polar_longitudinal_frequency_cm-1": 1362, "lines": [{"frequency_cm-1": 108, "symmetry": "Ag", "relative_intensity": null, "raman_active": true, "kinetic_energy": "Sr 63%, O 35%"}, {"frequency_cm-1": 157, "symmetry": "Au", "relative_intensity": 9, "raman_active": false, "kinetic_energy": "Sr 44%, Co 28%, O 24%"}, {"frequency_cm-1": 219, "symmetry": "Au", "relative_intensity": 25, "raman_active": false, "kinetic_energy": "O 60%, Sr 23%", "motion": "shifts BO₃ groups"}, {"frequency_cm-1": 252, "symmetry": "Au", "relative_intensity": 11, "raman_active": false, "kinetic_energy": "O 77%, Co 18%", "motion": "turns BO₃ groups"}, {"frequency_cm-1": 258, "symmetry": "Au", "relative_intensity": 10, "raman_active": false, "kinetic_energy": "O 69%, Co 25%"}, {"frequency_cm-1": 299, "symmetry": "Au", "relative_intensity": 10, "raman_active": false, "kinetic_energy": "O 55%, Co 40%", "motion": "stretches Co–O"}, {"frequency_cm-1": 331, "symmetry": "Au", "relative_intensity": 8, "raman_active": false, "kinetic_energy": "O 86%", "motion": "turns BO₃ groups"}, {"frequency_cm-1": 698, "symmetry": "Au", "relative_intensity": 12, "raman_active": false, "kinetic_energy": "B 81%, O 19%", "motion": "bends BO₃ groups"}, {"frequency_cm-1": 1195, "symmetry": "Au", "relative_intensity": 94, "raman_active": false, "kinetic_energy": "B 76%, O 24%", "motion": "stretches B–O antisymmetrically"}, {"frequency_cm-1": 1240, "symmetry": "Au", "relative_intensity": 100, "raman_active": false, "kinetic_energy": "B 74%, O 25%", "motion": "stretches B–O antisymmetrically"}], "all_absorbing_lines_cm-1": [151, 157, 169, 198, 219, 252, 258, 299, 331, 545, 590, 698, 916, 1195, 1240], "their_relative_intensities": [7, 9, 2, 4, 25, 11, 10, 10, 8, 0, 1, 12, 0, 94, 100]}, "structure": {"cell": {"a": 9.06, "b": 5.142, "c": 6.119, "beta": 118.12}, "sites": [["Sr", "4i", 0.2077, 0, 0.6862], ["Co", "2a", 0, 0, 0], ["B", "4i", 0.4407, 0, 0.2377], ["O", "4i", 0.2721, 0, 0.1599], ["O", "8j", 0.0285, 0.269, 0.2752]], "relaxed_in": "r²SCAN+U (U = 2.3 eV on Co)", "starting_structure": "a calculated one from the Open Quantum Materials Database"}, "ground_state": {"method": "r²SCAN+U", "program": "dft", "energy_above_hull_meV_per_atom": 0, "magnetic_order": "antiferromagnetic"}, "notes_on_the_results": {"notes": ["Perturbation theory here doesn't take r²SCAN+U with spin, so the crystal was relaxed again in PBEsol+U, with a U of 3.32 eV on Co. These results are for that crystal, and the structure that is given is the one from which it began. The new cell is 1.7% smaller, with the space group P-1, and its gap on the k-mesh is 2.86 eV. Any axes, sites and symmetries in these results are that group's.", "The second strongest line, at 1195 cm⁻¹, is 94% as strong as the strongest, so a small error could make them change places.", "The Born charges, as means over directions and each element's atoms, are 2.57 for Sr, 2.26 for Co, 2.08 for B and −1.93 for O."]}, "run_times": {"this_property": ["PBEsol+U single point, 3 runs (22 atoms, spin-polarised): from 5 s (48 k-points) to 51 s (160 k-points) on 16 vCPUs (AMD EPYC), summing to 91 s.", "PBEsol+U single point, 2 runs (22 atoms, 24 k-points, spin-polarised, light settings): 14 to 15 s each on 4 vCPUs (AMD EPYC).", "PBEsol+U search for the lowest filling of the orbitals, 2 runs (22 atoms, 12 k-points, spin-polarised, light settings): 17 s to 2.2 min each on 4 vCPUs (AMD EPYC).", "PBEsol+U relaxation (22 atoms, 48 k-points, spin-polarised, 10 steps): 76 s on 16 vCPUs (Intel Xeon).", "PBEsol+U single point with band energies, 2 runs (22 atoms, 160 k-points, spin-polarised): 28 s (bands at 144 k-points) and 36 s (bands at 15 k-points) on 16 vCPUs.", "PBEsol+U DFPT Γ-point phonons, permittivity and Born charges with their ground state (22 atoms, 64 k-points, 64-point k-mesh for the field's response in a reduced basis, spin-polarised): 45 min on 16 vCPUs (AMD EPYC).", "Together these used 13 vCPU-hours."]}}